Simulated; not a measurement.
{"formula": "ScRh3C", "space_group": "Pm-3m", "property": "plasma frequency and Fermi velocity", "method": {"name": "r²SCAN", "program": "The DFT code and BoltzTraP2 26.3.1", "known_error": "In our tests on 28 metals, its plasma frequencies missed the measured ones by 13% in the median and were mostly too high, most of all in the magnets Fe and FeSn, at 1.7 and 2.6 times the measured."}, "notes": ["BoltzTraP2 interpolated the bands from 728 irreducible k-points. The sums over the Fermi surface are at 300 K, without spin–orbit coupling. The plasma frequency is Drude's, unscreened. All electrons are taken to have one mean free path λ, which isn't calculated. Correlations that make electrons heavier are left out."], "caution": "Some of these results are doubtful; see the notes after them.", "values": {"plasma_frequency_eV": 1.0, "rms_fermi_velocity_1e5_m_per_s": 2.78, "resistivity_times_mean_free_path_1e-16_ohm_m2": 169}, "structure": {"cell": {"a": 4.069}, "sites": [["Sc", "1a", 0, 0, 0], ["Rh", "3c", 0, 0.5, 0.5], ["C", "1b", 0.5, 0.5, 0.5]], "relaxed_in": "r²SCAN", "starting_structure": "a calculated one from the Materials Project"}, "ground_state": {"method": "r²SCAN", "program": "dft", "energy_above_hull_meV_per_atom": 75, "magnetic_order": "none"}, "notes_on_the_results": {"notes": ["In this method it has few carriers, whose number rests on a slight overlap of the bands, so these figures are only rough."]}, "run_times": {"this_property": ["r²SCAN single point with band energies, 6 runs (5 atoms, 686 k-points): from 3 s (bands at 55 k-points) to 14 s (bands at 320 k-points) on 4 vCPUs, summing to 41 s.", "r²SCAN single point with band energies (5 atoms, 686 k-points, bands at 728 k-points): 4 s on 16 vCPUs (AMD EPYC).", "BoltzTraP2, band interpolation and Boltzmann transport, 4 runs (5 atoms, 6 bands): from 3 s (55 irreducible k-points) to 10 s (728 irreducible k-points) on 4 vCPUs (Intel Xeon), summing to 21 s.", "Together these used 5.2 vCPU-minutes."]}}